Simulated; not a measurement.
{"material": "amorphous SiO₂/largely crystalline HfO₂ with an oxide layer of 50% Be and 50% La, at 3.6×10¹⁴ cations/cm²", "family": "thinner and thicker dipole layers between amorphous silica and largely crystalline hafnia", "design": {"dopant": "La", "codopant": "Be", "share": 50, "cations": 4}, "added_cations_1e14_per_cm2": {"Be": 1.81, "La": 1.81}, "method": "Learned potentials made this structure. NEP89 quenched the two films, and PET-MAD relaxed them, and then, with every mass set to 25 u, melted the middle of the stack at 5000 K, held it at 3200 K for 4.5 ps, cooled it to 1400 K in 9 ps and then to 100 K, and relaxed it. r²SCAN at 500 eV (PAW, Γ point, dipole correction) then relaxed it for up to 12 steps, towards 0.12 eV/Å. Atoms tagged 0 stayed where the potentials put them, and those tagged 2 moved as one body. The undoped stacks' and crystalline oxides' values were calculated beforehand in the DFT code, with the same PAW files. A threshold shift is the vacuum step of a blank, which is the same stack with a layer of HfO₂, less this stack's. The blank's layer has as many cations as this one. What HSE06 adds to the blank is taken from a blank with eight. No cell was tested for whether bonds still join the silica to the hafnia.", "check_against_measurements": "At this dose the method failed its check. With La, Al and Y, mean shifts from the blank were 0.165 V off, where predicting no shift gives 0.166, though the three came out in the measured order. From the stack with no layer, which wasn't the check's zero, they were 0.05 V off. The measured values were interpolated or scaled from other doses, and the other elements and quantities are unchecked at this one. No measured shift was compared for Be. Measured with La alone, in other stacks: −55 mV for each 10¹⁴/cm² (Suarez-Segovia et al., IEEE Electron Device Letters), and −0.35 V from a cap of unknown dose (Sato et al., VLSI Symposium 2008).", "limits": "There is no silicon channel, gate metal or fixed charge, and the layer was put at the interface by hand. The potentials have no explicit long-range electrostatics. PET-MAD's energies favour large dipoles more than r²SCAN's do, so it probably exaggerates differences between layers. The slab's free faces can set its gap. The melt's height is fixed by an assumed volume for each oxide, which the added thickness mostly repeats.", "note": "This is one small glass. Its step scatters from glass to glass by 0.6 to 1.2 V, depending on the layer, so only the mean of many is a prediction. A state's shares are as the DFT code divides it among the atoms, and another division would give other shares.", "zero_of_the_shifts": "The blank only adds HfO₂ to HfO₂, which should shift nothing, yet its vacuum step lies 0.21 ± 0.05 V from that of the stack with no layer, for an unknown cause. So the zero of these shifts is unsure by about that much, and those from the blank were mostly more negative than the measured ones.", "threshold_shift_of_all_cells_V": {"mean": -0.301, "standard_error": 0.077, "cells": 127, "mean_from_the_stack_with_no_layer": -0.089}, "r2SCAN": {"vacuum_step_hafnia_less_silica_eV": -1.323, "slab_gap_eV": 4.255, "highest_filled_state_shares": {"O": 0.96, "Si": 0.0, "Hf": 0.04, "La": 0.0, "Be": 0.0}, "lowest_empty_state_shares": {"O": 0.4, "Si": 0.0, "Hf": 0.59, "La": 0.01, "Be": 0.0}, "threshold_shift_V": -0.409, "largest_force_left_eV_per_angstrom": 0.052, "dopants": {"Be": {"effective_coordination_number": 2.96, "oxygen_bond_angstrom": 1.538, "share_of_its_oxygens_on_Si": 0.5, "share_of_its_oxygens_on_Hf": 0.83}, "La": {"effective_coordination_number": 4.7, "oxygen_bond_angstrom": 2.404, "share_of_its_oxygens_on_Si": 0.55, "share_of_its_oxygens_on_Hf": 0.64}}, "Si_O_Si_bridges": 40, "oxygens_on_one_Si": 16, "O_O_bonds": 0}, "structure_from_the_learned_potentials": {"cell_angstrom": [10.5, 10.5, 27.0], "elements": "O O O O Si O O Si Si Si O O Si O O O O Si Si O O O O O Si Si O Si O O O O O Si Si Si O Si Si Si Si O O O O O O Si O O O O O O O O O O Si Si Si O O Si O O Si O O O Si O O O O O Hf O O Hf O O O O Hf O O O O O O O Hf O Hf O Hf O O Hf O O Hf Hf Hf Hf O Hf Hf O O Hf O O Hf O O O O O O Hf Hf O Hf O O O O O Hf Hf Hf O O Hf O Hf O O Hf O O O O La O La O O Be O Be", "tags": "101101000001100010010001011001010111111110001101100101011110111010010001211112222122122111112211122211121112211212122121211121121212222212211222111111111", "positions_angstrom": [[1.421, 8.228, 9.967], [8.428, 9.501, 7.531], [8.034, 6.097, 11.18], [3.3, 9.836, 12.384], [6.46, 1.243, 6.054], [6.142, 5.014, 12.545], [7.334, 5.438, 5.771], [0.918, 10.482, 6.568], [5.293, 10.36, 8.299], [8.407, 6.592, 6.23], [3.147, 2.494, 6.137], [1.183, 4.864, 13.332], [8.536, 7.554, 10.684], [2.041, 4.934, 6.107], [6.105, 4.55, 8.021], [6.341, 0.931, 7.647], [5.186, 10.392, 9.881], [0.314, 2.493, 8.381], [7.405, 8.448, 8.226], [1.335, 2.703, 9.622], [0.814, 1.424, 7.291], [8.409, 8.034, 5.399], [5.873, 8.886, 7.838], [4.658, 5.118, 10.328], [0.693, 5.272, 6.975], [1.36, 1.642, 10.858], [2.309, 2.016, 12.093], [3.574, 0.929, 6.182], [9.287, 2.164, 8.774], [5.34, 2.687, 9.732], [3.861, 0.274, 7.658], [1.779, 0.252, 10.119], [2.281, 0.068, 5.67], [0.876, 9.637, 9.381], [2.366, 8.829, 13.278], [2.716, 0.05, 16.286], [2.796, 5.827, 15.27], [0.695, 6.816, 9.633], [9.186, 1.103, 10.056], [2.637, 4.675, 14.084], [7.574, 4.713, 11.872], [7.872, 6.982, 7.722], [10.147, 10.115, 5.62], [5.003, 0.852, 5.384], [2.076, 7.322, 12.665], [9.647, 7.266, 9.563], [0.218, 3.897, 7.64], [6.469, 2.133, 10.771], [10.23, 1.61, 11.264], [9.927, 5.966, 6.204], [1.153, 6.205, 8.203], [4.827, 7.207, 11.921], [7.592, 0.254, 5.394], [7.69, 6.008, 16.304], [3.555, 4.084, 8.148], [7.618, 0.979, 10.426], [8.525, 4.442, 13.151], [5.822, 1.604, 12.172], [0.848, 6.288, 12.56], [6.264, 4.364, 6.389], [4.774, 5.63, 11.883], [9.841, 10.158, 9.676], [0.771, 5.884, 10.971], [4.898, 4.13, 9.061], [7.489, 3.425, 10.933], [6.743, 2.852, 5.939], [3.355, 4.049, 6.522], [2.687, 0.542, 14.733], [0.94, 9.397, 7.772], [4.732, 4.597, 5.834], [8.635, 9.6, 5.921], [7.331, 8.289, 9.838], [4.795, 9.299, 19.8], [7.087, 10.363, 15.819], [9.868, 5.111, 15.406], [10.478, 2.185, 16.452], [8.407, 6.074, 14.407], [7.564, 0.553, 21.56], [2.266, 9.297, 19.594], [1.024, 2.299, 21.182], [7.563, 7.555, 21.572], [8.769, 8.658, 11.803], [7.563, 4.048, 21.566], [5.12, 4.053, 21.609], [3.764, 1.173, 13.254], [5.12, 7.547, 21.611], [4.799, 2.301, 19.795], [7.7, 7.922, 14.146], [9.605, 8.899, 15.844], [3.146, 3.944, 17.831], [0.747, 4.589, 17.72], [3.895, 7.053, 17.853], [6.269, 2.3, 21.189], [10.042, 9.299, 19.803], [4.423, 2.877, 16.396], [8.647, 0.495, 13.551], [7.873, 2.29, 17.337], [5.122, 0.552, 21.611], [7.515, 5.808, 19.611], [6.267, 9.299, 21.192], [6.409, 8.33, 17.206], [0.792, 7.082, 16.985], [5.434, 9.042, 15.518], [1.018, 5.8, 21.185], [1.312, 2.708, 17.76], [9.372, 9.11, 13.719], [8.73, 0.576, 17.976], [3.68, 7.549, 20.08], [6.263, 5.8, 21.192], [3.337, 8.42, 14.558], [4.166, 9.943, 16.66], [8.928, 7.551, 20.094], [7.955, 2.561, 15.321], [7.513, 9.301, 19.607], [6.896, 1.173, 14.28], [4.798, 5.802, 19.792], [10.376, 4.053, 21.613], [0.864, 9.387, 13.542], [2.317, 7.553, 21.558], [5.949, 2.041, 17.283], [10.044, 5.803, 19.799], [9.568, 5.745, 17.285], [8.17, 9.258, 17.283], [5.049, 2.153, 14.598], [3.684, 4.051, 20.077], [8.937, 7.548, 18.048], [2.833, 1.502, 17.103], [2.27, 2.302, 19.594], [3.688, 4.947, 12.89], [2.317, 4.046, 21.551], [5.847, 6.335, 17.215], [3.685, 0.55, 20.077], [8.931, 4.052, 20.092], [10.377, 0.551, 21.612], [10.046, 2.303, 19.799], [1.022, 9.297, 21.184], [8.69, 4.012, 18.0], [8.934, 0.551, 20.089], [2.317, 0.548, 21.548], [2.673, 3.284, 14.853], [2.345, 5.898, 17.393], [2.267, 5.806, 19.598], [10.374, 7.548, 21.616], [7.519, 2.305, 19.605], [1.465, 9.712, 16.718], [5.774, 9.199, 11.649], [5.469, 10.186, 13.822], [10.15, 2.842, 14.359], [5.298, 4.608, 16.546], [10.036, 6.895, 13.309], [0.519, 8.572, 16.516], [5.193, 7.007, 15.398], [3.742, 7.01, 14.929]]}, "structure_after_r2SCAN": {"cell_angstrom": [10.5, 10.5, 27.0], "elements": "O O O O Si O O Si Si Si O O Si O O O O Si Si O O O O O Si Si O Si O O O O O Si Si Si O Si Si Si Si O O O O O O Si O O O O O O O O O O Si Si Si O O Si O O Si O O O Si O O O O O Hf O O Hf O O O O Hf O O O O O O O Hf O Hf O Hf O O Hf O O Hf Hf Hf Hf O Hf Hf O O Hf O O Hf O O O O O O Hf Hf O Hf O O O O O Hf Hf Hf O O Hf O Hf O O Hf O O O O La O La O O Be O Be", "tags": "101101000001100010010001011001010111111110001101100101011110111010010001211112222122122111112211122211121112211212122121211121121212222212211222111111111", "positions_angstrom": [[1.424, 8.222, 9.968], [8.428, 9.501, 7.531], [8.043, 6.067, 11.153], [3.341, 9.81, 12.357], [6.46, 1.243, 6.054], [6.226, 4.986, 12.593], [7.334, 5.438, 5.771], [0.918, 10.482, 6.568], [5.293, 10.36, 8.299], [8.407, 6.592, 6.23], [3.147, 2.494, 6.137], [1.233, 4.846, 13.312], [8.54, 7.532, 10.675], [2.041, 4.934, 6.107], [6.105, 4.55, 8.021], [6.341, 0.931, 7.647], [5.209, 10.421, 9.879], [0.314, 2.493, 8.381], [7.405, 8.448, 8.226], [1.335, 2.694, 9.624], [0.814, 1.424, 7.291], [8.409, 8.034, 5.399], [5.873, 8.886, 7.838], [4.711, 5.087, 10.362], [0.693, 5.272, 6.975], [1.361, 1.633, 10.86], [2.301, 1.994, 12.106], [3.574, 0.929, 6.182], [9.287, 2.164, 8.774], [5.32, 2.664, 9.692], [3.861, 0.274, 7.658], [1.781, 0.243, 10.124], [2.281, 0.068, 5.67], [0.877, 9.631, 9.382], [2.409, 8.803, 13.254], [2.792, 0.032, 16.259], [2.852, 5.83, 15.242], [0.699, 6.811, 9.631], [9.189, 1.097, 10.054], [2.674, 4.657, 14.09], [7.624, 4.667, 11.841], [7.872, 6.982, 7.722], [10.147, 10.115, 5.62], [5.003, 0.852, 5.384], [2.115, 7.291, 12.652], [9.653, 7.261, 9.554], [0.218, 3.897, 7.64], [6.449, 2.103, 10.727], [10.231, 1.606, 11.265], [9.927, 5.966, 6.204], [1.153, 6.205, 8.203], [4.884, 7.152, 11.994], [7.592, 0.254, 5.394], [7.732, 5.974, 16.274], [3.555, 4.084, 8.148], [7.62, 0.965, 10.412], [8.626, 4.386, 13.076], [5.806, 1.604, 12.138], [0.877, 6.268, 12.549], [6.264, 4.364, 6.389], [4.84, 5.576, 11.926], [9.842, 10.148, 9.678], [0.776, 5.869, 10.961], [4.898, 4.13, 9.061], [7.461, 3.407, 10.884], [6.743, 2.852, 5.939], [3.355, 4.049, 6.522], [2.751, 0.544, 14.713], [0.94, 9.397, 7.772], [4.732, 4.597, 5.834], [8.635, 9.6, 5.921], [7.331, 8.271, 9.834], [4.844, 9.281, 19.771], [7.152, 10.35, 15.787], [9.903, 5.113, 15.354], [10.526, 2.171, 16.438], [8.413, 6.027, 14.36], [7.613, 0.535, 21.531], [2.315, 9.28, 19.565], [1.073, 2.282, 21.153], [7.612, 7.537, 21.542], [8.766, 8.622, 11.806], [7.612, 4.03, 21.537], [5.169, 4.036, 21.579], [3.816, 1.157, 13.218], [5.169, 7.53, 21.582], [4.848, 2.284, 19.766], [7.747, 7.903, 14.177], [9.682, 8.891, 15.823], [3.206, 3.922, 17.813], [0.81, 4.57, 17.666], [3.944, 7.044, 17.838], [6.318, 2.282, 21.16], [10.091, 9.281, 19.774], [4.492, 2.856, 16.381], [8.682, 0.466, 13.522], [7.971, 2.276, 17.302], [5.17, 0.534, 21.582], [7.564, 5.79, 19.582], [6.316, 9.281, 21.163], [6.471, 8.307, 17.172], [0.854, 7.064, 16.956], [5.51, 9.018, 15.479], [1.067, 5.782, 21.156], [1.38, 2.692, 17.724], [9.416, 9.084, 13.707], [8.787, 0.552, 17.952], [3.729, 7.532, 20.051], [6.312, 5.783, 21.163], [3.389, 8.406, 14.526], [4.252, 9.938, 16.616], [8.976, 7.534, 20.064], [8.026, 2.554, 15.282], [7.562, 9.283, 19.578], [6.953, 1.167, 14.269], [4.846, 5.784, 19.763], [10.425, 4.036, 21.584], [0.908, 9.371, 13.507], [2.366, 7.535, 21.529], [6.043, 2.045, 17.232], [10.092, 5.785, 19.77], [9.628, 5.734, 17.239], [8.232, 9.24, 17.247], [5.089, 2.152, 14.572], [3.732, 4.033, 20.048], [8.991, 7.53, 18.014], [2.908, 1.471, 17.1], [2.319, 2.284, 19.565], [3.758, 4.858, 12.911], [2.366, 4.029, 21.522], [5.908, 6.32, 17.199], [3.734, 0.532, 20.048], [8.98, 4.034, 20.062], [10.426, 0.533, 21.582], [10.095, 2.286, 19.77], [1.071, 9.28, 21.155], [8.756, 4.0, 17.97], [8.983, 0.533, 20.06], [2.366, 0.53, 21.519], [2.65, 3.284, 14.899], [2.409, 5.88, 17.368], [2.316, 5.788, 19.569], [10.423, 7.53, 21.586], [7.568, 2.288, 19.576], [1.546, 9.685, 16.692], [5.763, 9.172, 11.63], [5.522, 10.181, 13.792], [10.237, 2.814, 14.316], [5.32, 4.607, 16.526], [10.062, 6.872, 13.293], [0.59, 8.55, 16.491], [5.245, 6.987, 15.38], [3.804, 7.001, 14.899]]}, "run_times": ["melt and quench of 2 cells with the learned potential PET-MAD, 64 runs (153 atoms): 1,815 to 4,744 s each on 4 vCPUs (AMD EPYC, Intel Xeon).", "r²SCAN relaxation, 127 runs (153 atoms): 96 to 649 s each on 16 vCPUs (AMD EPYC, Intel Xeon).", "HSE06 single point, 4 runs (153 atoms): 370 to 755 s each on 16 vCPUs (AMD EPYC, Intel Xeon)."]}